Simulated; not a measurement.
{"formula": "PNF2", "space_group": "Cmc2_1", "property": "point defect", "of": {"defect": "N vacancy"}, "method": {"name": "HSE06 supercell at one k-point, with the atoms held where r²SCAN+rVV10 left them after a search in PBEsol, and corrected for its size", "program": "VASP 6.6.1, with our DFT code for the band gap and the permittivities, and pydefect 0.10.1 for the correction", "known_error": "Seven anion vacancies' levels were 0.5 eV from measured ones on average."}, "notes": ["Charges from +3 to −1 were calculated, in a supercell of 64 atoms whose images lie 9.8 Å apart. There, at one mean-value k-point, away from Γ, VASP relaxed 13 defect structures with PBEsol, and then, with r²SCAN+rVV10, the best at each charge that the defect held. A relaxation stops, often at its first step in the second functional, once it is predicted to gain under 4 meV more in the first or 8 meV in the second, and that gain is counted. One that runs out of steps may have up to 50 meV left. The size correction (after Kumagai and Oba) uses a static permittivity of 2.6 to 4.9 by axis.", "The remaining notes are on the crystal's structure and ground state.", "The gap of a halide in r²SCAN+rVV10 is typically 25 to 35% too narrow, by our tests."], "caution": "Some of these results are doubtful; see the notes after them.", "values": {"host_band_gap_eV": 7.66, "stable_charges": null, "transition_levels": [{"charges": "+1/0", "above_valence_band_eV": 3.35, "below_conduction_band_eV": 4.31}, {"charges": "0/-1", "above_valence_band_eV": 3.83, "below_conduction_band_eV": 3.83}]}, "structure": {"cell": {"a": 8.373, "b": 5.143, "c": 4.907}, "sites": [["P", "4a", 0, 0.144, 0], ["N", "4a", 0, 0.0999, 0.3135], ["F", "8b", 0.1399, 0.3279, 0.9304]], "relaxed_in": "r²SCAN+rVV10", "starting_structure": "a calculated one from the Materials Project"}, "ground_state": {"method": "r²SCAN+rVV10", "program": "our DFT code", "energy_above_hull_meV_per_atom": 0, "magnetic_order": "none"}, "notes_on_the_results": {"notes": ["VASP then ran HSE06 on three of the defect's structures and on the perfect cell, with the atoms held. Those are the states that were stable in r²SCAN or might become so, and the hybrid hasn't tested any other charge. The valence-band top is the perfect cell's highest level, moved by r²SCAN's step from its k-point to the true top, and the gap of 7.7 eV is HSE06's by our DFT code.", "The study in r²SCAN has these doubts. A separate search, for the crystal's doping limits, found this defect lower, with a formation energy at the valence-band top of 13.30 eV at a charge of −2 and 20.52 eV at −3. So which charges are stable isn't settled, nor is any level or energy that this undercuts. With the Fermi level at the conduction-band bottom, F on N's site and a distant vacancy of F together cost 2.3 eV less, so there this vacancy may turn into such a pair. The hybrid ran only on its structures, so a level beside a charge of −2 and −3 isn't settled here either.", "As the Fermi level rises through the gap, the defect's charge seems to go from +1 to 0, then −1. (+1/0) lies 3.35 eV above the valence-band top and 4.31 eV below the conduction-band bottom. (0/−1) lies 3.83 eV above the valence-band top and 3.83 eV below the conduction-band bottom.", "Counting from the valence-band top, the study from r²SCAN+rVV10's energies, in the same gap, has (+1/0) at 3.21 eV; (0/−1) at 3.88 eV.", "At a charge of +1, its 2 nearest P (at first 1.55 Å away) move about 0.2 Å inwards. At a charge of 0, with one unpaired electron and 63% of the atoms' spin on two P, its 2 nearest P (at first 1.55 Å away) move about 0.15 Å inwards. At a charge of −1, its 2 nearest P (at first 1.55 Å away) move about 0.05 Å outwards.", "HSE06 often makes so wide a gap too narrow, by a few tenths of an eV or, in the widest, by over 2 eV, so levels may lie further from one edge or both than is given, and one just inside the true gap may be missed."]}, "run_times": {"this_property": ["Our DFT code, r²SCAN single point, 2 runs (8 atoms): 6 s (96 k-points) and 10 s (392 k-points) on 4 vCPUs (AMD EPYC).", "Our DFT code, r²SCAN single point with band energies, 2 runs (8 atoms, 96 k-points): 6 s (bands at 12 k-points) and 12 s (bands at 113 k-points) on 4 vCPUs (AMD EPYC).", "Our DFT code, HSE06 single point with band energies (8 atoms, 64 k-points, bands at 3 k-points): 26 s on 16 vCPUs (AMD EPYC).", "Our DFT code, r²SCAN single point with band energies (8 atoms, 180 k-points, bands at 4 k-points): 5 s on 4 vCPUs (AMD EPYC).", "Our DFT code, r²SCAN DFPT Γ-point phonons, permittivity and Born charges with their ground state (8 atoms, 96 k-points, further k-points of its own for the field's response): 13 s on 16 vCPUs (AMD EPYC).", "pydefect, finite-size charge corrections, 15 runs: 2 to 3 s each on 4 vCPUs, summing to 40 s.", "Its runs, timed or not, include those on the perfect crystal, and the semilocal search for the defect's structures."]}}